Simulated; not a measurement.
{"formula": "Sr4ScV3O12", "space_group": "I4/mmm", "property": "refractive index and optical absorption", "method": {"name": "r²SCAN+U by independent particles, moved to HSE06's gap, without excitons, local fields, phonons or spin–orbit coupling", "program": "dft", "known_error": "We have no test on magnets, and in our tests on 54 other crystals with direct gaps over 1.2 eV, it missed the refractive index measured below the gap by 3% on average."}, "notes": ["HSE06 can hold up moments and open a false gap in a compound that is really a metal, as many with one d electron or a mixed valence are.", "The onsets share the error of HSE06's gap. In our tests on seven magnetic oxides of Ti or V, HSE06's gap was 0.9 to 2.2 eV wider than the measured one.", "Coordinates of k are in the reciprocal axes of the conventional cell.", "The remaining notes are on the crystal's structure and ground state.", "r²SCAN+U can choose the wrong magnetic order, or give one to a crystal that really has none.", "A U can give moments to a compound with one d electron that really has none, as it does the metal SrVO₃, and VO₂, whose ions really pair.", "With a U, an order of the d orbitals can distort a crystal far more than it really does."], "caution": "Some of these results are doubtful; see the notes after them.", "values": {"refractive_index_at_long_wavelengths": 2.44, "electronic_permittivity": 5.97, "refractive_index_at_589_nm": 3.15, "refractive_index_at_589_nm_by_polarisation": {"across c": 3.33, "along c": 2.76}, "birefringence_at_long_wavelengths": 0.07, "birefringence_at_589_nm": 0.567, "abbe_number": null, "onset_of_direct_absorption_at_1_per_μm_eV": 2.17, "onset_above_band_gap_eV": 0.62, "onset_of_direct_absorption_at_10_per_μm_eV": 2.21, "direct_absorption_at_589_nm_per_μm": 0.15, "efficiency_of_an_ideal_solar_cell_0.5_μm_thick_by_direct_absorption_percent": 13.9}, "structure": {"cell": {"a": 7.761, "c": 7.868}, "sites": [["Sr", "8f", 0.25, 0.25, 0.25], ["Sc", "2a", 0, 0, 0], ["V", "2b", 0, 0, 0.5], ["V", "4c", 0, 0.5, 0], ["O", "4d", 0, 0.5, 0.25], ["O", "4e", 0, 0, 0.261], ["O", "8i", 0.2639, 0, 0], ["O", "8j", 0.2573, 0.5, 0]], "relaxed_in": "r²SCAN+U (U = 1 eV on V)", "starting_structure": "a calculated one from the Alexandria database"}, "ground_state": {"method": "r²SCAN+U", "program": "dft", "energy_above_hull_meV_per_atom": 35, "magnetic_order": "ferromagnetic", "kind_of_order_is_decided_in_this_method": false}, "notes_on_the_results": {"notes": ["Every transition is moved up by 1.30 eV, which makes the least direct gap 1.74 eV, as in HSE06. The band gap in HSE06 is 1.55 eV, and without phonons nothing is absorbed between the two. The calculated cell is nearly 4 copies of a smaller one, whose bands it folds together, so the least direct gap here may be an indirect gap of that smaller cell.", "The transition across r²SCAN+U's least direct gap, at a point near k = (0, 0, 0.49) in this cell's folded zone, is forbidden or nearly so: its Kane energy 2|p|²/m is under 0.01 eV. The first transition at that point whose mean Kane energy is 1 eV or more lies 1.82 eV higher.", "Direct absorption that is under 1 per μm, but can still matter in a thick piece, begins at the least direct gap of 1.74 eV.", "Some polarisation reaches 1 per μm at 2.16 eV, and at 2.26 eV all of them do, a spread of 0.10 eV. By axis, it is first reached at 2.16 eV across c and 2.26 eV along c.", "Up to 9 eV, the mean ε₂, smoothed by 0.1 eV, has peaks of 6.6 at 2.3 eV, 4.0 at 2.8 eV, 6.5 at 4.5 eV and 5.3 at 5.8 eV.", "Light of 589 nm lies above the direct gap, so the index there is the real part of a complex one, which we haven't tested and which can change fast with the wavelength. The mean index doesn't rise from 656 nm to 486, where it is 2.80 and 2.04, so it has no Abbe number.", "Sunlight (AM1.5G) offers 27.3 mA/cm² above the band gap of 1.55 eV, of which a film 500 nm thick on a mirror, with no reflection at its front, absorbs 12.2 by direct transitions. With only the radiative loss of a perfect absorber with that gap, a film's efficiency would be 13.9%. That is as uncertain as the absorption near the edge.", "The shift exceeds the gap that it corrects, so the strength of the absorption near the edge is uncertain. Where that absorption is strong, the index is uncertain too, even at long wavelengths. In a magnet one shift for all transitions is crude, and those within an ion's own shell, which colour many such crystals, are missing.", "The remaining notes are on the crystal's structure and ground state.", "The crystal's relaxation began in space group Im-3m with 20 atoms in the primitive cell, and didn't keep that symmetry.", "The magnetic order is undecided, since the lowest states are too close to rank with confidence.", "The gap depends on the order: in r²SCAN+U and on the same k-points, another state, with opposed spins and no net moment, has a gap that is 0.24 eV wider."]}, "run_times": {"this_property": ["HSE06 single point with band energies (20 atoms, 3×3×3 k-mesh, bands at 6 k-points, spin-polarised): 20 s on 16 vCPUs (AMD EPYC).", "r²SCAN+U single point with independent-particle optics (20 atoms, 192 k-points, 48-point k-mesh for the optics, 177 bands, k·p interpolation between the k-points, spin-polarised): 26 s on 16 vCPUs (AMD EPYC).", "r²SCAN+U single point with independent-particle optics (20 atoms, 192 k-points, 1 k-point for the optics, 63 empty bands, spin-polarised): 35 s on 16 vCPUs (Intel Xeon).", "Together these used 22 vCPU-minutes."]}}